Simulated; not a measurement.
{"title": "Ligand's removal by a hydrogen atom, on α-cristobalite SiO₂(101) with 4.9 single silanols per nm²: first SiH₂(NHtBu)₂ binds at O–H and loses NHtBu as tBuNH₂; and in this step an H atom takes the grafted group's NHtBu, as tBuNH₂", "sort": "ligand's removal by a hydrogen atom", "process": "Steps of this sort occur in a plasma's half-cycle of atomic layer deposition. These molecules and this surface are one of many combinations that were calculated for comparison, and need not be a working process.", "equation": "O–SiH₂(NHtBu)* + H → O–SiH₂* + tBuNH₂", "notation": "A star marks what is bound to the surface. The atoms before a grafted atom count the surface's hydrogens that its ligands have taken, and it may be bonded to more. NHtBu is tert-butylamido.", "surface": "α-cristobalite SiO₂(101) with 4.9 single silanols per nm², carrying the product of O–H* + SiH₂(NHtBu)₂ → O–SiH₂(NHtBu)* + tBuNH₂. Its Si atom is bonded to one O of the face's own", "molecules": ["SiH₂(NHtBu)₂, bis(tert-butylamino)silane (BTBAS)", "H, hydrogen atom", "tBuNH₂, tert-butylamine"], "series": [{"series": "on several surfaces: first SiH₂(NHtBu)₂ binds at X–H and loses NHtBu as tBuNH₂; and in this step an H atom takes the grafted group's NHtBu, as tBuNH₂", "what_changes": "the surface", "here": "α-cristobalite SiO₂(101) with 4.9 single silanols per nm²"}, {"series": "on α-cristobalite SiO₂(101) with 4.9 single silanols per nm²: first SiH₂L₂ binds at O–H and loses L as HL; and in this step an H atom takes the grafted group's L, as HL", "what_changes": "the ligand L", "here": "NHtBu"}], "method": {"slab": "The slab was cut from the bulk crystal, with two sheets of tetrahedra. Its lowest layers are held at the bulk's places, and their cut bonds are capped with H. Its top was annealed with the learned potential PET-MAD-S 1.6, and r²SCAN+rVV10 then chose among several forms. The cell has r²SCAN+rVV10's own lattice constants. For this record DFT relaxed all but the 40 held atoms of the slab's 129 (Si₃₃C₄H₂₇NO₆₄), in a periodic cell of 12.86 by 12.86 Å at 99° (1.63 nm²) that is 25 Å high.", "dft": "Plane-wave PAW DFT in our DFT code, with a cutoff of 540 eV (around which the plane waves fade out), the Γ point alone, Gaussian smearing of 0.01 eV and a dipole correction. Each gas is one molecule in a box, at the same cutoff. Structures were converged on r²SCAN+rVV10's own forces, to 0.03 eV/Å unless a doubt says otherwise, by our optimiser, in which a learned potential only chooses the next point. Each energy is then a single point with a search for lower electronic states, magnetic ones included. The values in HSE06-D3(BJ), rev-vdW-DF2 and RPBE are such single points on r²SCAN+rVV10's structures, and not those methods' own minima or saddles. RPBE has no dispersion term, so can put a state that dispersion binds, as it does a large adsorbed molecule, far too high.", "search": "The radical was set down by rule at the most open site, and the path was sought in DFT from there. A wider search, with a learned potential, gave no path that DFT followed without other bonds changing. Each saddle has a negative curvature in DFT, and was followed down on both sides. Another path, or another reaction altogether, may exist.", "clusters": "A value “on a cluster” is the slab's in HSE06-D3(BJ), plus the named method's less HSE06-D3(BJ)'s on C4H14NOSi, which is cut from each structure around the reacting atoms, with H on its 1 cut bonds. A gas is its own cluster. Those runs are our DFT code's, all-electron and scalar-relativistic, with the functionals in x2c-TZVPPall with added diffuse functions, and with no counterpoise correction. CCSD(T) is on restricted Hartree–Fock orbitals, with a frozen core and frozen natural orbitals, in x2c-TZVPPall, and MP2 adds the step to x2c-QZVPPall with diffuse functions, without extrapolating. Whatever the cluster leaves out, such as most of a molecule's binding by dispersion, stays the hybrid's. As a test of the cut, the change from r²SCAN+rVV10 to HSE06-D3(BJ) in the reaction energy differs by 0.01 eV between cluster and slab, or 2% of that value.", "zero_point_terms": "They are harmonic, from the vibrations of 20 atoms at and around the reacting bonds, with all the others held. Each is for r²SCAN+rVV10's own states, and needn't suit a method whose value is between others.", "warnings": "The optimiser's points go through the program's interface for dynamics, which can warn of a trajectory's energy whenever the search jumps to an unrelated structure. A real change of electronic state at a given structure shows against its single point, and is then listed as a doubt."}, "known_errors": ["This sort of step hasn't been checked against measurements. Where 17 of our saddles' energies from the gas were set against experiments, mostly for small molecules on silicon and metals, r²SCAN+rVV10 was off by 0.38 eV on average (70% of their mean size), and too low in 16. On the same structures the error was 0.30 eV (55%) in rev-vdW-DF2, 0.28 eV (51%) in RPBE.", "On our structures, mostly of non-metals, VASP's single points repeated 133 of r²SCAN+rVV10's barriers to 0.008 eV on average (1% of their mean size), and 159 reaction energies to 0.012 eV (1%). A finer k-mesh moved such values by under 0.01 eV on average (under 1%), and by 0.17 eV at most.", "Energies are electronic ones, extrapolated to no smearing, with no zero-point, thermal or entropy terms and no spin–orbit coupling. They hold for this slab and coverage, and the slab's size wasn't varied for this case."], "doubts": ["Some of these results are doubtful; see the notes after them."], "reacting_bonds": {"site_and_mechanism": "at the ligand's N", "bonds_to_form": ["H130–N119"], "bonds_free_to_break_or_stay": ["Si112–N119"]}, "outcome": "One saddle was found on the path. The path's largest rise is from the path's start to the products apart.", "values": [{"quantity": "barrier, for a part of the step", "definition": "The energy of the saddle less that of the path's start.", "eV": {"r²SCAN+rVV10": 0.38, "CCSD(T) on a cluster": null, "HSE06-D3(BJ)": 0.47, "rev-vdW-DF2": 0.23, "RPBE": 0.05, "ωB97M-V on a cluster": null}, "agreement": "The slab's 3 methods with dispersion span 0.24 eV, or 63% of r²SCAN+rVV10's value.", "zero_point_term_to_add_eV": {"r²SCAN+rVV10": 0.09}}, {"quantity": "saddle's energy from the gas, for a part of the step", "definition": "The energy of the saddle less that of the reactants apart. It's negative where the saddle lies below the gas's level.", "eV": {"r²SCAN+rVV10": 0.29, "CCSD(T) on a cluster": null, "HSE06-D3(BJ)": 0.44, "rev-vdW-DF2": 0.16, "RPBE": 0.14, "ωB97M-V on a cluster": null}, "agreement": "The slab's 3 methods with dispersion agree on the sign, and span 0.28 eV, or 97% of r²SCAN+rVV10's value. RPBE, without dispersion, has the same sign as r²SCAN+rVV10.", "zero_point_term_to_add_eV": {"r²SCAN+rVV10": 0.12}}, {"quantity": "reverse barrier, for a part of the step", "definition": "The energy of the saddle less that of the path's end.", "eV": {"r²SCAN+rVV10": 0.08, "CCSD(T) on a cluster": null, "HSE06-D3(BJ)": 0.1, "rev-vdW-DF2": 0.12, "RPBE": -0.03, "ωB97M-V on a cluster": null}, "agreement": "The slab's 3 methods with dispersion span 0.04 eV.", "zero_point_term_to_add_eV": {"r²SCAN+rVV10": -0.16}}, {"quantity": "largest rise", "definition": "Each method's own largest rise from one state to a later one, between the reactants and the products, among the states that it calculated. In r²SCAN+rVV10 it's from the path's start to the products apart.", "eV": null, "withheld_because": ["The path ends before the leaving molecule has parted, so the rise out of its well on the surface is unknown."]}, {"quantity": "adsorption energy", "definition": "The energy of the path's start less that of the reactants apart. It's negative where the gas binds, before it reacts. That state is only where the aimed path led.", "eV": {"r²SCAN+rVV10": -0.09, "CCSD(T) on a cluster": -0.02, "HSE06-D3(BJ)": -0.03, "rev-vdW-DF2": -0.07, "RPBE": 0.1, "ωB97M-V on a cluster": 0.03}, "agreement": "The slab's 3 methods with dispersion agree on the sign, and span 0.06 eV. RPBE, without dispersion, has the opposite sign to r²SCAN+rVV10.", "zero_point_term_to_add_eV": {"r²SCAN+rVV10": 0.03}}, {"quantity": "reaction energy", "definition": "The energy of the products apart less that of the reactants apart. It's negative where the step releases energy. The surface after was relaxed from this path's end, and may not be in its lowest form.", "eV": {"r²SCAN+rVV10": 0.52, "CCSD(T) on a cluster": 0.63, "HSE06-D3(BJ)": 0.54, "rev-vdW-DF2": 0.36, "RPBE": -0.36, "ωB97M-V on a cluster": 0.66}, "agreement": "The slab's 3 methods with dispersion agree on the sign, and span 0.18 eV, or 35% of r²SCAN+rVV10's value. RPBE, without dispersion, has the opposite sign to r²SCAN+rVV10.", "zero_point_term_to_add_eV": {"r²SCAN+rVV10": 0.17}}, {"quantity": "reaction energy to the lowest product found", "definition": "The same equation's energy, to the lowest product of a separate search over sites and conformers, which a learned potential proposed and DFT relaxed. No path to that product was calculated. This case's series take this value. Its route or site, before it relaxed: at the ligand's N. In it Si112 is bonded to H114, H113 and O104.", "eV": {"r²SCAN+rVV10": 0.45, "HSE06-D3(BJ)": 0.48, "rev-vdW-DF2": 0.28, "RPBE": -0.34}, "agreement": "The slab's 3 methods with dispersion agree on the sign, and span 0.20 eV, or 44% of r²SCAN+rVV10's value. RPBE, without dispersion, has the opposite sign to r²SCAN+rVV10."}, {"quantity": "reaction energy before anything leaves", "definition": "The energy of the path's end less that of the reactants apart.", "eV": null, "withheld_because": ["At the path's end what is to leave hasn't yet parted from its centre, so that state isn't the product."]}, {"quantity": "desorption energy of what leaves", "definition": "The energy of the products apart less that of the path's end. It includes the surface's relaxation afterwards, and no barrier to it was searched for.", "eV": null, "withheld_because": ["At the path's end what is to leave hasn't yet parted from its centre, so that state isn't the product."]}], "notes": ["Where two minima follow each other on the path, the saddle between them wasn't located. They can differ in conformation or in bonding.", "No rate is given, since the barrier or the vibrations that were calculated don't support one.", "CCSD(T) on a cluster gave no energy for the saddle and the path's end. A closed shell or a doublet on the cluster can't stand for the slab's spin.", "ωB97M-V on a cluster gave no energy for the saddle and the path's end. A closed shell or a doublet on the cluster can't stand for the slab's spin."], "states": {"about": "All of these are r²SCAN+rVV10's, unless a key names another method. An atom's number is its place in the cell, and a bonded neighbour is any atom within about 1.3 times the sum of the covalent radii, which at a saddle can be a mere contact. Energies count from the surface before the step, with any arriving gas far away. An imaginary wavenumber is from DFT's curvature along a direction that the optimiser's model gave, so its size is a lower limit. Stiff vibrations are the harmonic ones above 1300 cm⁻¹, of the atoms around the reacting bonds alone. Atoms' moments are Hirshfeld's. A slab's gap and edges are those of the whole thin slab at its k-points, surface states and underside included, so they aren't the material's own. Where a molecule has no bound empty level, its LUMO is a state of its box. The dipole is the whole cell's, and is positive where its positive end is on top.", "in_order": [{"state": "the surface before the step", "is": "a minimum", "lengths_Å": {"Si112–N119": 1.74}, "bonded_neighbours_Å": {"Si112": "H114 1.48, H113 1.48, O104 1.63, N119 1.74", "N119": "H129 1.02, C116 1.49, Si112 1.74"}, "bader_charges_e": {"Si112": 3.06, "N119": -1.55}, "gap_eV": {"r²SCAN+rVV10": 5.26, "HSE06-D3(BJ)": 6.12}, "band_edges_from_the_vacuum_eV": {"r²SCAN+rVV10": {"highest_filled": -6.43, "lowest_empty": -1.17}, "HSE06-D3(BJ)": {"highest_filled": -7.11, "lowest_empty": -0.99}}, "dipole_e_Å": 0.28}, {"state": "the arriving gas", "is": "an atom of H", "bonded_neighbours_Å": {"H130": "none"}, "bader_charges_e": {"H130": 0.0}, "moments_muB": {"molecule": 1.0, "H130": 1.0}}, {"state": "the path's start", "is": "a minimum", "energy_eV": -0.09, "lengths_Å": {"H130–N119": 3.46, "Si112–N119": 1.74}, "bonded_neighbours_Å": {"Si112": "H113 1.48, H114 1.48, O104 1.63, N119 1.74", "N119": "H129 1.02, C116 1.49, Si112 1.74", "H130": "none"}, "bader_charges_e": {"Si112": 3.06, "N119": -1.55, "H130": 0.01}, "moments_muB": {"cell": 1.0, "H130": 0.84}, "gap_eV": {"r²SCAN+rVV10": 3.65, "HSE06-D3(BJ)": 5.31}, "dipole_e_Å": 0.27}, {"state": "intermediate 1", "is": "a minimum", "energy_eV": 0.19, "lengths_Å": {"H130–N119": 1.75, "Si112–N119": 1.75}}, {"state": "the saddle", "is": "a saddle", "energy_eV": 0.29, "lengths_Å": {"H130–N119": 1.3, "Si112–N119": 1.79}, "angles_deg": {"Si112–N119–H130": 105}, "imaginary_wavenumber_per_cm": 706, "bonded_neighbours_Å": {"Si112": "H114 1.48, H113 1.48, O104 1.61, N119 1.79", "N119": "H129 1.02, H130 1.30, C116 1.50, Si112 1.79", "H130": "N119 1.30"}, "bader_charges_e": {"Si112": 3.05, "N119": -1.41, "H130": 0.0}, "moments_muB": {"cell": 1.0, "H130": 0.26, "N119": 0.18, "H110": 0.14}, "gap_eV": {"r²SCAN+rVV10": 1.61, "HSE06-D3(BJ)": 1.93}, "dipole_e_Å": 0.71}, {"state": "the path's end", "is": "a minimum", "energy_eV": 0.21, "lengths_Å": {"H130–N119": 1.08, "Si112–N119": 1.82}, "bonded_neighbours_Å": {"Si112": "H114 1.47, H113 1.47, O104 1.60, N119 1.82", "N119": "H129 1.03, H130 1.08, C116 1.52, Si112 1.82", "H130": "N119 1.08"}, "bader_charges_e": {"Si112": 3.04, "N119": -1.41, "H130": 0.16}, "moments_muB": {"cell": 1.0, "H110": 0.18, "H130": 0.17, "H108": 0.12}, "gap_eV": {"r²SCAN+rVV10": 1.0, "HSE06-D3(BJ)": 1.11}, "dipole_e_Å": 0.53}, {"state": "the surface after the step", "is": "a minimum", "stiff_vibrations_per_cm": [2173, 2220], "bonded_neighbours_Å": {"Si112": "H114 1.48, H113 1.49, O104 1.62"}, "bader_charges_e": {"Si112": 2.25}, "moments_muB": {"cell": 1.0, "Si112": 0.66}, "gap_eV": {"r²SCAN+rVV10": 2.49, "HSE06-D3(BJ)": 2.94}, "band_edges_from_the_vacuum_eV": {"r²SCAN+rVV10": {"highest_filled": -5.69, "lowest_empty": -3.21}, "HSE06-D3(BJ)": {"highest_filled": -6.1, "lowest_empty": -3.15}}, "dipole_e_Å": 0.17}, {"state": "the leaving gas", "is": "a molecule of C₄H₁₁N", "lengths_Å": {"H130–N119": 1.02}, "bonded_neighbours_Å": {"N119": "H129 1.02, H130 1.02, C116 1.47", "H130": "N119 1.02"}, "bader_charges_e": {"N119": -1.03, "H130": 0.33}, "homo_lumo_gap_eV": {"r²SCAN+rVV10": 5.48, "HSE06-D3(BJ)": 5.94}}]}, "structures": {"about": "Positions in Å of the reacting groups and the atoms that hold them, with the vacuum along +z. The slab is periodic in its plane, so two bonded atoms may be printed a cell apart. The minima and saddles are r²SCAN+rVV10's.", "the path's start": "O104 4.96 11.66 14.26; Si112 4.14 11.53 15.65; H113 3.27 12.71 15.86; H114 5.12 11.44 16.77; C115 3.48 8.61 17.38; C116 2.46 9.39 16.55; C117 1.74 10.42 17.41; C118 1.46 8.43 15.92; N119 3.15 10.12 15.44; H120 2.98 8.05 18.17; H121 4.01 7.89 16.74; H122 4.21 9.27 17.84; H123 1.04 11.01 16.82; H124 1.18 9.92 18.20; H125 2.44 11.11 17.89; H126 0.93 7.86 16.69; H127 1.97 7.72 15.27; H128 0.72 8.97 15.32; H129 3.62 9.44 14.83; H130 6.57 9.70 15.76", "the saddle": "O104 4.94 11.66 14.25; Si112 5.49 11.49 15.75; H113 4.72 12.32 16.70; H114 6.94 11.75 15.87; C115 5.94 9.82 18.44; C116 4.91 9.24 17.47; C117 3.49 9.66 17.86; C118 5.01 7.72 17.43; N119 5.23 9.76 16.10; H120 5.77 9.42 19.44; H121 6.95 9.55 18.12; H122 5.87 10.91 18.50; H123 2.77 9.26 17.14; H124 3.25 9.26 18.84; H125 3.39 10.74 17.89; H126 4.76 7.31 18.41; H127 6.02 7.40 17.16; H128 4.31 7.30 16.69; H129 4.59 9.36 15.41; H130 6.33 9.18 15.72", "the path's end": "O104 4.94 11.65 14.26; Si112 4.47 11.42 15.77; H113 3.16 12.03 16.07; H114 5.51 11.80 16.74; C115 3.66 9.60 18.29; C116 3.37 8.97 16.94; C117 1.93 9.20 16.51; C118 3.67 7.47 16.95; N119 4.30 9.61 15.92; H120 3.05 9.13 19.06; H121 4.71 9.46 18.56; H122 3.44 10.67 18.30; H123 1.75 8.81 15.50; H124 1.26 8.67 17.19; H125 1.66 10.26 16.54; H126 3.04 6.99 17.70; H127 4.72 7.29 17.20; H128 3.47 7.02 15.98; H129 4.11 9.20 14.99; H130 5.30 9.25 16.09"}, "notes_on_the_results": {"doubts": ["Si112–N119 is still whole at the path's end. No saddle was sought for its breaking, so the saddles given are those of other parts of the step."]}, "run_times": ["search for the lowest product with the learned potential PET-MAD and D3(BJ), 2 runs (130 to 145 atoms): 318 to 534 s each on 16 vCPUs (Intel Xeon).", "first guesses at the step's saddles with the learned potential PET-MAD and D3(BJ) (145 atoms): 511 s on 16 vCPUs (AMD EPYC).", "relaxations with a learned potential, and not DFT (129 atoms): 70 s on one shared H100.", "checks of the proposed structures with the learned potential PET-MAD and D3(BJ) (145 atoms): 131 s on 8 vCPUs (AMD EPYC).", "r²SCAN+rVV10 relaxation in our DFT code, with the learned potential PET-MAD choosing the steps, 8 runs (112 to 129 atoms): 32 to 462 s each on 16 vCPUs (AMD EPYC, Intel Xeon).", "r²SCAN+rVV10 single point in our DFT code, with a search for lower electronic states, 12 runs (112 to 130 atoms): 43 to 535 s each on 16 vCPUs (AMD EPYC, Intel Xeon).", "r²SCAN+rVV10 relaxation of a molecule in our DFT code, with the learned potential PET-MAD choosing the steps (33 atoms): 33 s on 16 vCPUs (AMD EPYC).", "r²SCAN+rVV10 single point of a molecule in our DFT code, with a search for lower electronic states (33 atoms): 30 s on 16 vCPUs (AMD EPYC).", "search for the step's paths with the learned potential PET-MAD and D3(BJ) (130 atoms): 10,333 s on 16 vCPUs (AMD EPYC).", "r²SCAN+rVV10 relaxation of a molecule in our DFT code, with the learned potential PET-MAD choosing the steps, 3 runs (1 to 16 atoms): 27 to 62 s each on 8 vCPUs (AMD EPYC, Intel Xeon).", "r²SCAN+rVV10 single point of a molecule in our DFT code, with a search for lower electronic states, 3 runs (1 to 16 atoms): 27 to 69 s each on 8 vCPUs (AMD EPYC, Intel Xeon).", "rev-vdW-DF2 single point of a molecule in our DFT code, with a search for lower electronic states, 2 runs (1 to 16 atoms): 17 to 46 s each on 8 vCPUs (AMD EPYC, Intel Xeon).", "RPBE single point of a molecule in our DFT code, with a search for lower electronic states, 2 runs (1 to 16 atoms): 10 to 25 s each on 8 vCPUs (AMD EPYC, Intel Xeon).", "HSE06-D3(BJ) single point of a molecule in our DFT code, with a search for lower electronic states, 2 runs (1 to 16 atoms): 9 to 140 s each on 8 vCPUs (AMD EPYC, Intel Xeon).", "ωB97M-V single point of a molecule in our DFT code, with a search for lower electronic states, 2 runs (1 to 16 atoms): 31 to 162 s each on 8 vCPUs (AMD EPYC, Intel Xeon).", "rev-vdW-DF2 single point in our DFT code, with a search for lower electronic states, 2 runs (114 to 129 atoms): 53 to 65 s each on 16 vCPUs (AMD EPYC).", "RPBE single point in our DFT code, with a search for lower electronic states, 2 runs (114 to 129 atoms): 42 to 53 s each on 16 vCPUs (AMD EPYC).", "HSE06-D3(BJ) single point in our DFT code, with a search for lower electronic states (129 atoms): 13 s on one H200.", "ωB97M-V single point in our DFT code, with a search for lower electronic states (129 atoms): 36 s on one H200.", "HSE06-D3(BJ) single point in our DFT code, with a search for lower electronic states (114 atoms): 336 s on 16 vCPUs (Intel Xeon).", "ωB97M-V single point in our DFT code, with a search for lower electronic states (114 atoms): 524 s on 16 vCPUs (AMD EPYC).", "r²SCAN+rVV10 force constants by finite differences in our DFT code, 6 runs (114 to 130 atoms): 412 to 2,734 s each on 16 vCPUs (AMD EPYC, Intel Xeon, Intel Xeon Platinum 8488C).", "r²SCAN+rVV10 force constants by finite differences in our DFT code, 2 runs (1 to 16 atoms): 34 to 796 s each on 8 vCPUs (AMD EPYC, Intel Xeon).", "r²SCAN+rVV10 search for saddles and their ends in our DFT code, with the learned potential PET-MAD choosing the steps (130 atoms): 2,742 s on 16 vCPUs (Intel Xeon).", "rev-vdW-DF2 single points on 4 structures in our DFT code, with a search for lower electronic states (130 atoms): 392 s on 16 vCPUs (AMD EPYC).", "RPBE single points on 4 structures in our DFT code, with a search for lower electronic states (130 atoms): 255 s on 16 vCPUs (AMD EPYC).", "HSE06-D3(BJ) single points on 4 structures in our DFT code, with a search for lower electronic states (130 atoms): 55 s on one H100.", "single points of a molecule or a capped cluster in HSE06-D3(BJ), ωB97M-V, r²SCAN+rVV10, in a triple-zeta basis, in our DFT code, 5 runs (1 to 21 atoms): 3 to 36 s each on 8 vCPUs (AMD EPYC, Intel Xeon).", "CCSD(T) of a molecule or a capped cluster in a triple-zeta basis, with MP2 in a quadruple-zeta one, in our DFT code, 2 runs (20 to 21 atoms): 52 to 157 s each on 16 vCPUs (AMD EPYC).", "CCSD(T) of a molecule or a capped cluster in a triple-zeta basis, with MP2 in a quadruple-zeta one, in our DFT code, 3 runs (1 to 16 atoms): 2 to 31 s each on 8 vCPUs (AMD EPYC)."]}